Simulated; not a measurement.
{"title": "H₂O(g) → OH* + H*, at the two atoms of one dimer (bare As and bare As) on GaAs(001)-c(4×4)β", "sort": "dissociative adsorption", "process": "epitaxy on GaAs from the vapour, or its doping, pretreatment or contamination", "equation": "H₂O(g) → OH* + H*", "surface": "GaAs(001)-c(4×4)β: blocks of three As dimers on a whole layer of As. It is clean. The site is the two atoms of one dimer (As and As), which are bare. That dimer is the middle one of its block. In the equation, * marks a group on the surface.", "molecules": ["water"], "series": [{"series": "dissociative adsorption, as the reaction changes (crystal: GaAs; face: (001)-c(4×4)β; cover of the other sites: none; at the two atoms of one dimer (bare As and bare As))", "what_changes": "the reaction", "here": "H₂O(g) → OH* + H*"}, {"series": "dissociative adsorption, as the crystal changes (reaction: H₂O(g) → OH* + H*; face: (001)-c(4×4)β; cover of the other sites: none; at the two atoms of one dimer (bare As and bare As))", "what_changes": "the crystal", "here": "GaAs"}, {"series": "dissociative adsorption, as the face changes (reaction: H₂O(g) → OH* + H*; crystal: GaAs; cover of the other sites: none)", "what_changes": "the face", "here": "(001)-c(4×4)β, at the two atoms of one dimer (bare As and bare As)"}], "method": {"slab": "The slab has 8 atomic layers, and was built at the bulk's r²SCAN+rVV10 lattice constants. Its lowest two layers are held, as is the underside's ending of H on three dangling bonds in four. The top's reconstruction and cover were chosen, and weren't tested against others. For this record DFT relaxed all but the 28 held atoms of the slab's 74 (Ga₂₄As₃₈H₁₂), in a periodic cell of 11.30 by 11.30 Å at 90° (1.28 nm²) that is 27.5 Å high.", "dft": "Plane-wave PAW DFT in our DFT code, with a cutoff of 540 eV (around which the plane waves fade out), a 2×2 mesh of k-points shifted from Γ by 0.5 and 0.5 of a step, Gaussian smearing of 0.02 eV and a dipole correction. Each gas is one molecule in a box, at the same cutoff. Structures were converged on r²SCAN+rVV10's own forces, to 0.03 eV/Å unless a doubt says otherwise, by our optimiser, in which a learned potential only chooses the next point. Each energy is then a single point with a search for lower electronic states, magnetic ones included. The values in HSE06-D3(BJ), rev-vdW-DF2 and RPBE are such single points on r²SCAN+rVV10's structures, and not those methods' own minima or saddles. RPBE has no dispersion term, so can put a state that dispersion binds, as it does a large adsorbed molecule, far too high.", "search": "Paths were searched with the potential PET-MAD (PET-MAD-S 1.6, learned from r²SCAN without spin), with D3(BJ) added. From 2 choices of reacting atoms it relaxed 107 poses with the bonds half made, tried to climb from 13 of them to saddles, and drove the bonds from 10 other starts, and found 23 paths, repeats included. 2 of the lowest paths were then tried in DFT. The record gives one that runs downhill from the gas if there is one, and otherwise the lowest, preferring those without side reactions. Each saddle has a negative curvature in DFT, and was followed down on both sides. A lower path, or another reaction altogether, may exist. Any barrier between the gas and the path's start wasn't searched for in DFT.", "zero_point_terms": "They are harmonic, from the vibrations of 9 atoms at and around the reacting bonds, with all the others held. Each is for r²SCAN+rVV10's own states, and needn't suit a method whose value is between others.", "warnings": "The optimiser's points go through the program's interface for dynamics, which can warn of a trajectory's energy whenever the search jumps to an unrelated structure. A real change of electronic state at a given structure shows against its single point, and is then listed as a doubt."}, "known_errors": ["This sort of step missed our check against measurements. Against 3 measured activation energies of hydrides' and HCl's sticking on Si(001) and Ge(001), with zero-point terms added and the lowest of our mechanisms for each, r²SCAN+rVV10 was off by 0.33 eV on average (98% of their mean size), and too low in each. On the same structures the error was 0.26 eV (77%) in HSE06-D3(BJ), 0.21 eV (62%) in rev-vdW-DF2, 0.19 eV (57%) in RPBE. An apparent activation energy of sticking is only a rough measure of the saddle's energy from the gas.", "In 94 random steps of this kind, a second search with two to four times the tries found a path more than 0.1 eV lower, or one with no barrier, in 6, where barriers averaged 1.0 eV. Six slower ones hadn't ended, and neither search can find a mechanism that wasn't among its routes.", "On our structures, mostly of non-metals, VASP's single points repeated 133 of r²SCAN+rVV10's barriers to 0.008 eV on average (1% of their mean size), and 159 reaction energies to 0.012 eV (1%). A finer k-mesh moved such values by under 0.01 eV on average (under 1%), and by 0.17 eV at most.", "Energies are electronic ones, extrapolated to no smearing, with no zero-point, thermal or entropy terms and no spin–orbit coupling. They hold for this slab and coverage, and the slab's size wasn't varied for this case."], "reacting_bonds": {"site_and_mechanism": "OH goes to a surface As atom and H to the other", "bonds_to_form": ["O75–As6", "H76–As4"], "bonds_to_break": ["O75–H76"], "bonds_free_to_break_or_stay": ["As4–As6"]}, "outcome": "One saddle was found on the path.", "values": [{"quantity": "barrier", "definition": "The energy of the saddle less that of the adsorbed complex. The path itself starts 0.06 eV above the latter, and no barrier between those two was calculated.", "eV": {"r²SCAN+rVV10": 2.1, "HSE06-D3(BJ)": 2.29, "rev-vdW-DF2": 1.94, "RPBE": 2.14}, "agreement": "The slab's 3 methods with dispersion span 0.35 eV, or 17% of r²SCAN+rVV10's value.", "zero_point_term_to_add_eV": {"r²SCAN+rVV10": -0.13}}, {"quantity": "saddle's energy from the gas", "definition": "The energy of the saddle less that of the reactants apart. It's negative where the saddle lies below the gas's level.", "eV": {"r²SCAN+rVV10": 1.82, "HSE06-D3(BJ)": 2.01, "rev-vdW-DF2": 1.71, "RPBE": 2.16}, "agreement": "The slab's 3 methods with dispersion agree on the sign, and span 0.30 eV, or 16% of r²SCAN+rVV10's value. RPBE, without dispersion, has the same sign as r²SCAN+rVV10.", "zero_point_term_to_add_eV": {"r²SCAN+rVV10": -0.08}}, {"quantity": "reverse barrier", "definition": "The energy of the saddle less that of the path's end.", "eV": {"r²SCAN+rVV10": 0.6, "HSE06-D3(BJ)": 0.65, "rev-vdW-DF2": 0.5, "RPBE": 0.53}, "agreement": "The slab's 3 methods with dispersion span 0.15 eV, or 25% of r²SCAN+rVV10's value.", "zero_point_term_to_add_eV": {"r²SCAN+rVV10": -0.05}}, {"quantity": "adsorption energy", "definition": "The energy of the adsorbed complex less that of the reactants apart. It's negative where the gas binds, before it reacts. Only places near the reacting sites were searched.", "eV": {"r²SCAN+rVV10": -0.28, "HSE06-D3(BJ)": -0.28, "rev-vdW-DF2": -0.23, "RPBE": 0.02}, "agreement": "The slab's 3 methods with dispersion agree on the sign, and span 0.05 eV, or 18% of r²SCAN+rVV10's value.", "zero_point_term_to_add_eV": {"r²SCAN+rVV10": 0.04}}, {"quantity": "reaction energy", "definition": "The energy of the path's end less that of the reactants apart. It's negative where the step releases energy. The product is the minimum in which this path ends, and may not be the lowest.", "eV": {"r²SCAN+rVV10": 1.22, "HSE06-D3(BJ)": 1.35, "rev-vdW-DF2": 1.22, "RPBE": 1.62}, "agreement": "The slab's 3 methods with dispersion agree on the sign, and span 0.13 eV, or 11% of r²SCAN+rVV10's value. RPBE, without dispersion, has the same sign as r²SCAN+rVV10.", "zero_point_term_to_add_eV": {"r²SCAN+rVV10": -0.03}}, {"quantity": "reaction energy to the lowest product found", "definition": "The same equation's energy, to the lowest product of a separate search over sites and conformers, which was built by rule and relaxed by DFT. No path to that product was calculated. This case's series take this value. Its route or site, before it relaxed: OH goes to a surface As atom and H to the other. In it As4 is bonded to H76, As10 and As11; As6 is bonded to O75, As14 and As12; O75 is bonded to H77 and As6; H76 is bonded to As4.", "eV": {"r²SCAN+rVV10": 0.16, "HSE06-D3(BJ)": 0.24, "rev-vdW-DF2": 0.28, "RPBE": 0.63}, "agreement": "The slab's 3 methods with dispersion agree on the sign, and span 0.12 eV, or 75% of r²SCAN+rVV10's value. RPBE, without dispersion, has the same sign as r²SCAN+rVV10."}], "rate_constants": {"about": "log₁₀ of rates in s⁻¹ over one saddle at one site, by harmonic transition-state theory. Each takes its method's energies, and r²SCAN+rVV10's quantum vibrations of the atoms that the zero-point terms cover, with those under 50 cm⁻¹ raised to that. The spread is that of the methods with dispersion. It isn't the whole error, since tunnelling, other paths, anharmonic motion and the other atoms' entropy are left out. None is given where a barrier is too low for the theory, or from a molecule that the method binds by under 3kT. They haven't been checked against measurements, and aren't rates of growth or etching.", "tables": [{"of": "From the gas over the saddle. It's for a free site and an ideal gas at 1 Torr, and holds while adsorbed molecules mostly desorb again. None is given where they would mostly fill the site.", "rates": [{"celsius": 400, "log10_per_second": {"r²SCAN+rVV10": -10.3, "HSE06-D3(BJ)": -11.8, "rev-vdW-DF2": -9.6, "RPBE": -12.9}, "spread_in_decades": 2.2}, {"celsius": 550, "log10_per_second": {"r²SCAN+rVV10": -7.9, "HSE06-D3(BJ)": -9.1, "rev-vdW-DF2": -7.3, "RPBE": -10.0}, "spread_in_decades": 1.8}, {"celsius": 700, "log10_per_second": {"r²SCAN+rVV10": -6.1, "HSE06-D3(BJ)": -7.1, "rev-vdW-DF2": -5.6, "RPBE": -7.9}, "spread_in_decades": 1.5}]}, {"of": "From the adsorbed complex over the saddle. The molecule can desorb instead, so this doesn't rank gases by how readily they react.", "rates": [{"celsius": 400, "log10_per_second": {"r²SCAN+rVV10": -3.5, "HSE06-D3(BJ)": -4.9, "rev-vdW-DF2": -2.3, "RPBE": null}, "spread_in_decades": 2.6}, {"celsius": 550, "log10_per_second": {"r²SCAN+rVV10": -0.8, "HSE06-D3(BJ)": -2.0, "rev-vdW-DF2": null, "RPBE": null}}]}, {"of": "Backwards from the path's end over the saddle.", "rates": [{"celsius": 400, "log10_per_second": {"r²SCAN+rVV10": 8.4, "HSE06-D3(BJ)": 7.9, "rev-vdW-DF2": 9.1, "RPBE": 8.8}, "spread_in_decades": 1.2}, {"celsius": 550, "log10_per_second": {"r²SCAN+rVV10": 9.1, "HSE06-D3(BJ)": 8.8, "rev-vdW-DF2": 9.7, "RPBE": 9.5}, "spread_in_decades": 0.9}, {"celsius": 700, "log10_per_second": {"r²SCAN+rVV10": 9.7, "HSE06-D3(BJ)": 9.4, "rev-vdW-DF2": 10.2, "RPBE": 10.0}, "spread_in_decades": 0.8}]}]}, "states": {"about": "All of these are r²SCAN+rVV10's, unless a key names another method. An atom's number is its place in the cell, and a bonded neighbour is any atom within about 1.3 times the sum of the covalent radii, which at a saddle can be a mere contact. Energies count from the surface before the step, with any arriving gas far away. An imaginary wavenumber is from DFT's curvature along a direction that the optimiser's model gave, so its size is a lower limit. Stiff vibrations are the harmonic ones above 1300 cm⁻¹, of the atoms around the reacting bonds alone. Bader's charges are left out where their basins were doubtful, and on a slab with covalent bonds between like atoms, where their signs can mislead. Löwdin's are on another scale, and are too positive by the electrons that their orbitals miss, as their mean shows. A slab's gap and edges are those of the whole thin slab at its k-points, surface states and underside included, so they aren't the material's own. Those points omit Γ, so they can overstate even the slab's gap, and serve only to compare states. Where a molecule has no bound empty level, its LUMO is a state of its box. The dipole is the whole cell's, and is positive where its positive end is on top.", "in_order": [{"state": "the surface before the step", "is": "a minimum", "lengths_Å": {"As4–As6": 2.57}, "bonded_neighbours_Å": {"As4": "As10 2.50, As11 2.50, As6 2.57", "As6": "As12 2.50, As14 2.50, As4 2.57"}, "loewdin_charges_e": {"As4": 0.08, "As6": 0.08, "mean of all atoms": 0.03}, "gap_eV": {"r²SCAN+rVV10": 1.22, "HSE06-D3(BJ)": 1.66}, "band_edges_from_the_vacuum_eV": {"r²SCAN+rVV10": {"highest_filled": -5.29, "lowest_empty": -4.06}, "HSE06-D3(BJ)": {"highest_filled": -5.5, "lowest_empty": -3.84}}, "dipole_e_Å": -0.42}, {"state": "the arriving gas", "is": "a molecule of H₂O", "lengths_Å": {"O75–H76": 0.96}, "stiff_vibrations_per_cm": [1642, 3812, 3915], "bonded_neighbours_Å": {"O75": "H76 0.96, H77 0.96", "H76": "O75 0.96"}, "loewdin_charges_e": {"O75": -0.73, "H76": 0.43, "mean of all atoms": 0.04}, "homo_lumo_gap_eV": {"r²SCAN+rVV10": 7.22, "HSE06-D3(BJ)": 7.97}}, {"state": "the adsorbed complex", "is": "a minimum off the path, the lowest that was found with the gas whole, which may lie at another site", "energy_eV": -0.28, "lengths_Å": {"O75–H76": 0.96, "H77–As9": 2.61, "O75–As4": 3.31}, "stiff_vibrations_per_cm": [1630, 3695, 3851], "bonded_neighbours_Å": {"As4": "As11 2.50, As10 2.50, As6 2.57", "As9": "Ga17 2.45, Ga19 2.46, As3 2.48", "O75": "H76 0.96, H77 0.97", "H76": "O75 0.96", "H77": "O75 0.97"}, "loewdin_charges_e": {"As4": 0.13, "As9": -0.12, "O75": -0.72, "H76": 0.42, "H77": 0.4, "mean of all atoms": 0.03}, "gap_eV": {"r²SCAN+rVV10": 1.23, "HSE06-D3(BJ)": 1.67}, "dipole_e_Å": -0.38}, {"state": "the path's start", "is": "a minimum", "energy_eV": -0.22, "lengths_Å": {"O75–As6": 3.28, "H76–As4": 3.14, "O75–H76": 0.96, "As4–As6": 2.57}}, {"state": "the saddle", "is": "a saddle", "energy_eV": 1.82, "lengths_Å": {"O75–As6": 2.19, "H76–As4": 1.59, "O75–H76": 1.63, "As4–As6": 2.52}, "angles_deg": {"H76–O75–As6": 86, "As4–As6–O75": 69, "O75–H76–As4": 113, "As6–As4–H76": 76}, "imaginary_wavenumber_per_cm": 944, "stiff_vibrations_per_cm": [1758, 3775], "bonded_neighbours_Å": {"As4": "H76 1.59, As10 2.48, As11 2.49, As6 2.52", "As6": "O75 2.19, As12 2.51, As4 2.52, As14 2.71", "O75": "H77 0.97, As6 2.19", "H76": "As4 1.59"}, "loewdin_charges_e": {"As4": 0.23, "As6": 0.32, "O75": -0.74, "H76": 0.15, "mean of all atoms": 0.03}, "gap_eV": {"r²SCAN+rVV10": 1.04, "HSE06-D3(BJ)": 1.48}, "dipole_e_Å": -0.18}, {"state": "the path's end", "is": "a minimum", "energy_eV": 1.22, "lengths_Å": {"O75–As6": 1.88, "H76–As4": 1.51, "O75–H76": 2.8, "As4–As6": 2.53}, "stiff_vibrations_per_cm": [2195, 3786], "bonded_neighbours_Å": {"As4": "H76 1.51, As10 2.48, As11 2.49, As6 2.53", "As6": "O75 1.88, As4 2.53, As12 2.54, As14 2.97", "O75": "H77 0.96, As6 1.88", "H76": "As4 1.51"}, "loewdin_charges_e": {"As4": 0.31, "As6": 0.49, "O75": -0.73, "H76": 0.07, "mean of all atoms": 0.03}, "gap_eV": {"r²SCAN+rVV10": 0.88, "HSE06-D3(BJ)": 1.33}, "dipole_e_Å": -0.08}]}, "structures": {"about": "Positions in Å of the reacting groups and the atoms that hold them, with the vacuum along +z. The slab is periodic in its plane, so two bonded atoms may be printed a cell apart. The minima and saddles are r²SCAN+rVV10's.", "the path's start": "As4 6.19 6.21 16.72; As6 8.01 8.03 16.74; As10 7.18 4.41 15.30; As11 4.41 7.17 15.27; As12 9.81 7.05 15.30; As14 7.06 9.81 15.26; O75 8.44 5.78 19.09; H76 7.58 5.67 19.49; H77 8.81 6.57 19.51", "the saddle": "As4 6.23 6.22 16.44; As6 8.08 7.84 16.96; As10 7.25 4.30 15.24; As11 4.30 7.25 15.25; As12 9.84 7.00 15.39; As14 7.13 9.80 15.34; O75 8.24 6.04 18.20; H76 6.64 5.85 17.93; H77 8.43 6.32 19.11", "the path's end": "As4 6.21 6.18 16.38; As6 8.13 7.62 17.20; As10 7.26 4.23 15.27; As11 4.32 7.28 15.19; As12 9.84 6.97 15.45; As14 7.15 9.79 15.43; O75 8.41 6.06 18.23; H76 5.69 5.72 17.71; H77 8.87 6.30 19.05"}, "run_times": ["relaxations with the learned potential PET-MAD and D3(BJ) (74 atoms): 26 s on 8 vCPUs (AMD EPYC).", "search for the step's paths with the learned potential PET-MAD and D3(BJ) (77 atoms): 538 s on 16 vCPUs (AMD EPYC).", "r²SCAN+rVV10 relaxation in our DFT code, with the learned potential PET-MAD choosing the steps, 10 runs (74 to 77 atoms): 84 to 324 s each on 16 vCPUs (AMD EPYC, Intel Xeon).", "r²SCAN+rVV10 single point in our DFT code, with a search for lower electronic states, 13 runs (74 to 77 atoms): 118 to 487 s each on 16 vCPUs (AMD EPYC, AMD EPYC 9755, Intel Xeon, Intel Xeon 6975P-C).", "r²SCAN+rVV10 relaxation of a molecule in our DFT code, with the learned potential PET-MAD choosing the steps (3 atoms): 17 s on 8 vCPUs (AMD EPYC).", "r²SCAN+rVV10 single point of a molecule in our DFT code, with a search for lower electronic states (3 atoms): 13 s on 8 vCPUs (AMD EPYC).", "r²SCAN+rVV10 search for saddles and their ends in our DFT code, with the learned potential PET-MAD choosing the steps (77 atoms): 860 s on 16 vCPUs (AMD EPYC).", "search for the lowest product with the learned potential PET-MAD and D3(BJ) (77 atoms): 228 s on 16 vCPUs (AMD EPYC).", "rev-vdW-DF2 single point in our DFT code, with a search for lower electronic states, 2 runs (74 to 77 atoms): 87 to 701 s each on 16 vCPUs (AMD EPYC).", "RPBE single point in our DFT code, with a search for lower electronic states, 2 runs (74 to 77 atoms): 81 to 159 s each on 16 vCPUs (AMD EPYC, Intel Xeon).", "HSE06-D3(BJ) single point in our DFT code, with a search for lower electronic states, 2 runs (74 to 77 atoms): 26 to 27 s each on one H100.", "ωB97M-V single point in our DFT code, with a search for lower electronic states (77 atoms): 63 s on one H100.", "rev-vdW-DF2 single point of a molecule in our DFT code, with a search for lower electronic states (3 atoms): 9 s on 8 vCPUs (AMD EPYC).", "RPBE single point of a molecule in our DFT code, with a search for lower electronic states (3 atoms): 5 s on 8 vCPUs (AMD EPYC).", "HSE06-D3(BJ) single point of a molecule in our DFT code, with a search for lower electronic states (3 atoms): 10 s on 8 vCPUs (AMD EPYC).", "rev-vdW-DF2 single points on 3 structures in our DFT code, with a search for lower electronic states (77 atoms): 1,122 s on 16 vCPUs (Intel Xeon).", "RPBE single points on 3 structures in our DFT code, with a search for lower electronic states (77 atoms): 532 s on 16 vCPUs (Intel Xeon).", "HSE06-D3(BJ) single points on 3 structures in our DFT code, with a search for lower electronic states (77 atoms): 77 s on one H100.", "r²SCAN+rVV10 force constants by finite differences in our DFT code, 4 runs (74 to 77 atoms): 654 to 1,970 s each on 16 vCPUs (AMD EPYC, Intel Xeon).", "r²SCAN+rVV10 force constants by finite differences in our DFT code (3 atoms): 33 s on 8 vCPUs (AMD EPYC)."]}